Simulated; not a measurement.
{"formula": "Ag2VO(P2O7)", "space_group": "P2_1/c", "property": "magnetic ordering temperature, exchange couplings and magnons", "method": {"name": "r²SCAN+U (U = 1 eV on V) fit to collinear orders' energies, with a classical Monte Carlo", "program": "The DFT code and UppASD 6.0.2", "known_error": "On oxides and fluorides with a U it was mostly too low, and came within a quarter of the measured ordering temperature for 7 of 9 in our first test but only 1 of 11 in a second, where it gave 0.1 to 2 times the measured one, and it was far too high for a ferromagnetic iodide."}, "notes": ["These values belong to the calculated collinear order, which may well not be the real one, and another order would have others.", "The couplings are from the energies of collinear orders, with the relaxed crystal held. 14 runs were made, in cells of up to 104 atoms. The k-meshes have 8 to 18 points.", "The model leaves out anisotropy, which can hold a collinear order against a small gain.", "The Curie–Weiss temperature is much rougher than an ordering temperature, and can have the wrong sign where couplings compete.", "A coupling's neighbours are the number of such pairs that an atom of its first site has, on average.", "With the same couplings, quantum spins S would have mean-field and Curie–Weiss temperatures (S + 1)/S times as large as these classical ones.", "With a U the couplings and magnons may still be too strong. Classical spins order too low, which can hide that in the temperature.", "The remaining notes are on the crystal's structure and ground state.", "r²SCAN+U can choose the wrong magnetic order, or give one to a crystal that really has none.", "A U can give moments to a compound with one d electron that really has none, as it does the metal SrVO₃, and VO₂, whose ions really pair."], "caution": "Some of these results are doubtful; see the notes after them.", "values": {"curie_temperature_K": null, "mean_field_temperature_K": null, "curie_weiss_temperature_K": -4.7, "model_keeps_the_order": false, "magnon_bandwidth_meV": null, "mean_spins_with_what_they_induce_μB": {"V": 1.0}, "chief_couplings": [{"pair": "V–V", "distance_Å": 4.88, "neighbours": 1, "spins": "half opposed", "J_meV": 0.24}, {"pair": "V–V", "distance_Å": 5.19, "neighbours": 1, "spins": "half opposed", "J_meV": 0.05}, {"pair": "V–V", "distance_Å": 5.32, "neighbours": 1, "spins": "half opposed", "J_meV": -1.1}, {"pair": "V–V", "distance_Å": 5.69, "neighbours": 2, "spins": "half opposed", "J_meV": -0.16}, {"pair": "V–V", "distance_Å": 6.28, "neighbours": 2, "spins": "parallel", "J_meV": -0.04}]}, "structure": {"cell": {"a": 7.669, "b": 13.746, "c": 6.278, "beta": 99.32}, "sites": [["Ag", "4e", 0.0323, 0.1448, 0.4246], ["Ag", "4e", 0.45, 0.2096, 0.3507], ["V", "4e", 0.2752, 0.5776, 0.7341], ["P", "4e", 0.1381, 0.1265, 0.965], ["P", "4e", 0.328, 0.5209, 0.2509], ["O", "4e", 0.0366, 0.6405, 0.6873], ["O", "4e", 0.1307, 0.0531, 0.1436], ["O", "4e", 0.2157, 0.2235, 0.0487], ["O", "4e", 0.2175, 0.5415, 0.0301], ["O", "4e", 0.2781, 0.5911, 0.4179], ["O", "4e", 0.2766, 0.0866, 0.8161], ["O", "4e", 0.3954, 0.6728, 0.8174], ["O", "4e", 0.4759, 0.0195, 0.2589]], "relaxed_in": "r²SCAN+U (U = 1 eV on V)", "starting_structure": "a measured one from the Crystallography Open Database"}, "ground_state": {"method": "r²SCAN+U", "program": "dft", "energy_above_hull_meV_per_atom": 0, "magnetic_order": "ferrimagnetic", "kind_of_order_is_decided_in_this_method": false}, "notes_on_the_results": {"notes": ["They are fitted to E = −Σ J e·e over pairs of unit vectors, so a positive J favours parallel spins. There are 7 couplings, out to 7.7 Å, which take in those of longer bonds. Of the couplings, 2 are too small to tell from none, and taken as none. The fit misses the energies by 0.00 meV per spin, where those energies span 1.4 meV per spin. One of the orders lies 0.78 meV per spin below the calculated order.", "All of one atom's couplings add up to: V −0.09 meV. In such a sum each counts as positive where it favours this order. In the model, parallel spins lie 0.56 meV per spin above this order, with the structure held.", "Cooled in UppASD, the model ends in a spiral or canted state, 0.80 meV per spin below this order. In that state the V–V pairs at 4.88 Å that are opposed in this order have a mean cosine of +0.87, and the V–V pairs at 5.32 Å that are parallel in this order have a mean cosine of −0.99.", "In a classical Monte Carlo (UppASD) the cooled state orders at 1.3 K, against 5.9 K in mean field. Since that state isn't the collinear order that was calculated, neither of its temperatures is given as a value. In a ferrimagnet the Curie–Weiss temperature describes only the susceptibility far above the transition, and says little about the transition itself.", "The remaining notes are on the crystal's structure and ground state.", "The magnetic order is undecided, since the lowest states are too close to rank with confidence.", "The gap depends on the order: in r²SCAN+U and on the same k-points, another state, with opposed spins and no net moment, has a gap that is 0.18 eV wider."]}, "run_times": {"this_property": ["r²SCAN+U single point, 14 runs (spin-polarised): from 34 s (52 atoms, 18 k-points) to 80 s (104 atoms, 9 k-points) on 16 vCPUs (AMD EPYC), summing to 12 min.", "UppASD, classical Heisenberg Monte Carlo temperature scan with the model's ground state (4 spins and 14 couplings per cell, supercells of some thousands of spins): 27 s on 16 vCPUs (Intel Xeon).", "Together these used 3.3 vCPU-hours."]}}